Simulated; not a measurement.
{"material": "amorphous SiO₂/largely crystalline HfO₂ with an oxide layer of 50% Dy and 50% Ra, at 3.6×10¹⁴ cations/cm²", "family": "thinner and thicker dipole layers between amorphous silica and largely crystalline hafnia", "design": {"dopant": "Ra", "codopant": "Dy", "share": 50, "cations": 4}, "added_cations_1e14_per_cm2": {"Dy": 1.81, "Ra": 1.81}, "method": "Learned potentials made this structure. NEP89 quenched the two films, and PET-MAD relaxed them, and then, with every mass set to 25 u, melted the middle of the stack at 5000 K, held it at 3200 K for 4.5 ps, cooled it to 1400 K in 9 ps and then to 100 K, and relaxed it. r²SCAN in our DFT code at 500 eV (PAW, Γ point, dipole correction) then relaxed it for up to 12 steps, towards 0.12 eV/Å. Atoms tagged 0 stayed where the potentials put them, and those tagged 2 moved as one body. The undoped stacks' and crystalline oxides' values were calculated beforehand in our DFT code, with the same PAW files. A threshold shift is the vacuum step of a blank, which is the same stack with a layer of HfO₂, less this stack's. The learned potential is poor for open 4f shells, so it melted Y in place of Dy, and only the DFT relaxation tells the two apart. There Dy is trivalent, with its 4f electrons held in the core, so their levels are left out of the gap. The blank's layer has as many cations as this one. What HSE06 adds to the blank is taken from a blank with eight. No cell was tested for whether bonds still join the silica to the hafnia.", "check_against_measurements": "At this dose the method failed its check. With La, Al and Y, mean shifts from the blank were 0.165 V off, where predicting no shift gives 0.166, though the three came out in the measured order. From the stack with no layer, which wasn't the check's zero, they were 0.05 V off. The measured values were interpolated or scaled from other doses, and the other elements and quantities are unchecked at this one. Measured with Dy alone, in other stacks: about −0.25 V from a 1 nm cap, of which an unknown share reached the interface (Van Elshocht et al., Journal of Vacuum Science and Technology B 27, 209, 2009). No measured shift was compared for Ra.", "limits": "There is no silicon channel, gate metal or fixed charge, and the layer was put at the interface by hand. The potentials have no explicit long-range electrostatics. PET-MAD's energies favour large dipoles more than r²SCAN's do, so it probably exaggerates differences between layers. The slab's free faces can set its gap. The melt's height is fixed by an assumed volume for each oxide, which the added thickness mostly repeats.", "note": "This is one small glass. Its step scatters from glass to glass by 0.6 to 1.2 V, depending on the layer, so only the mean of many is a prediction. A state's shares are as our DFT code divides it among the atoms, and another division would give other shares.", "caution": "Some of these results are doubtful; see the notes after them.", "zero_of_the_shifts": "The blank only adds HfO₂ to HfO₂, which should shift nothing, yet its vacuum step lies 0.21 ± 0.05 V from that of the stack with no layer, for an unknown cause. So the zero of these shifts is unsure by about that much, and those from the blank were mostly more negative than the measured ones.", "threshold_shift_of_all_cells_V": {"mean": -0.518, "standard_error": 0.079, "cells": 128, "mean_from_the_stack_with_no_layer": -0.305}, "r2SCAN": {"vacuum_step_hafnia_less_silica_eV": -0.239, "slab_gap_eV": 4.19, "highest_filled_state_shares": {"O": 0.95, "Si": 0.0, "Hf": 0.05, "Ra": 0.0, "Dy": 0.0}, "lowest_empty_state_shares": {"O": 0.67, "Si": 0.28, "Hf": 0.03, "Ra": 0.01, "Dy": 0.01}, "threshold_shift_V": -0.76, "largest_force_left_eV_per_angstrom": 0.115, "dopants": {"Dy": {"effective_coordination_number": 4.88, "oxygen_bond_angstrom": 2.216, "share_of_its_oxygens_on_Si": 0.67, "share_of_its_oxygens_on_Hf": 0.56}, "Ra": {"effective_coordination_number": 5.96, "oxygen_bond_angstrom": 2.863, "share_of_its_oxygens_on_Si": 0.25, "share_of_its_oxygens_on_Hf": 0.83}}, "Si_O_Si_bridges": 44, "oxygens_on_one_Si": 8, "O_O_bonds": 0}, "structure_from_the_learned_potentials": {"cell_angstrom": [10.5, 10.5, 28.0], "elements": "O O Si O O O O Si Si O O Si O O O Si O O Si Si Si O O Si O O O Si O O Si Si O O O O O Si Si O O O Si Si O O Si O O Si O O O O O O O O O Si O Si Si O O O O Si Si O O Si O Hf O Hf O Hf Hf O O Hf Hf O O O O Hf O O O O O O O Hf O Hf O Hf O Hf O O Hf O O Hf O O O Hf O Hf O O O O O Hf O O O Hf O O O O Hf Hf O Hf Hf Hf O O O Hf O O O O O Hf Ra Dy O O Ra O Dy O O", "tags": "011101000101001110010010000011001100010010101110111010100001101011110111112211121121222211222112111112122111222222221111121112121221121222211222111111111", "positions_angstrom": [[2.293, 9.936, 7.162], [7.805, 0.722, 10.101], [7.766, 9.933, 15.345], [2.808, 6.932, 12.773], [10.026, 10.475, 7.368], [9.73, 8.496, 11.292], [7.614, 9.796, 6.059], [3.198, 8.731, 6.568], [0.568, 2.601, 8.635], [4.228, 1.686, 13.192], [9.346, 1.275, 5.271], [4.921, 8.856, 10.874], [1.461, 1.271, 8.643], [9.196, 4.045, 5.402], [7.504, 4.496, 13.28], [6.778, 6.453, 9.681], [7.742, 10.344, 16.888], [6.15, 9.936, 8.214], [1.002, 10.329, 8.062], [7.249, 4.014, 11.763], [3.392, 6.002, 7.444], [3.493, 7.612, 7.721], [9.278, 5.933, 11.84], [0.441, 7.893, 5.768], [5.853, 1.203, 6.253], [0.282, 7.858, 7.409], [1.754, 5.787, 7.511], [6.083, 5.442, 6.71], [8.266, 7.056, 9.652], [5.41, 10.361, 10.525], [0.398, 6.431, 8.22], [9.341, 2.633, 6.191], [6.828, 5.05, 10.579], [3.76, 2.994, 10.662], [2.081, 8.043, 5.496], [0.166, 2.857, 7.093], [4.703, 9.292, 6.086], [3.031, 4.157, 9.741], [6.062, 10.117, 6.598], [10.09, 9.16, 5.186], [4.056, 4.401, 12.88], [6.029, 2.026, 8.713], [2.732, 5.326, 12.419], [9.2, 10.286, 5.962], [0.807, 9.533, 9.486], [1.549, 3.706, 9.273], [2.882, 8.369, 12.032], [9.614, 5.577, 7.624], [2.8, 5.364, 10.795], [4.435, 2.917, 12.18], [9.723, 2.484, 9.499], [6.267, 6.156, 8.153], [6.378, 10.407, 14.563], [4.55, 5.86, 6.243], [3.419, 8.352, 10.471], [10.116, 6.56, 5.256], [7.469, 5.895, 5.936], [5.995, 3.833, 6.714], [8.076, 2.392, 7.171], [6.354, 0.556, 9.389], [8.156, 8.358, 15.346], [9.087, 5.544, 6.047], [9.036, 1.622, 10.653], [3.85, 4.76, 8.414], [1.582, 9.335, 12.057], [1.509, 4.64, 13.159], [5.902, 7.62, 10.473], [0.326, 9.646, 11.024], [6.465, 2.39, 7.196], [8.506, 2.828, 11.681], [0.332, 6.601, 9.797], [9.511, 6.994, 10.706], [6.209, 2.821, 15.614], [7.892, 0.578, 18.679], [4.595, 0.624, 20.804], [8.087, 1.886, 22.383], [9.78, 10.362, 19.134], [10.091, 7.66, 16.112], [1.036, 5.82, 18.53], [6.333, 3.037, 22.812], [6.42, 4.648, 19.217], [4.225, 10.474, 14.562], [9.833, 4.472, 21.281], [9.872, 4.652, 19.107], [4.595, 5.874, 20.798], [9.84, 0.596, 22.757], [1.084, 0.63, 20.8], [4.589, 7.134, 22.38], [1.139, 9.871, 17.076], [4.064, 7.611, 17.844], [9.843, 8.287, 22.81], [8.091, 8.602, 20.997], [4.592, 8.601, 20.992], [4.216, 0.02, 16.64], [6.258, 9.947, 19.215], [4.588, 1.886, 22.383], [5.929, 1.875, 18.489], [4.795, 6.004, 18.659], [9.772, 6.062, 15.173], [6.528, 3.442, 17.468], [6.059, 2.898, 11.922], [1.085, 1.887, 22.382], [8.047, 4.829, 17.025], [1.084, 3.354, 20.99], [1.086, 7.137, 22.377], [2.784, 9.788, 19.082], [9.416, 3.113, 14.992], [9.733, 3.507, 16.934], [6.344, 0.596, 22.755], [4.587, 3.348, 20.988], [2.837, 5.844, 22.742], [9.84, 9.724, 21.284], [8.083, 5.88, 20.8], [2.836, 4.467, 21.278], [8.085, 3.353, 20.992], [1.079, 5.877, 20.797], [4.972, 4.814, 17.032], [0.959, 4.497, 17.049], [6.563, 6.988, 18.113], [0.48, 0.331, 15.385], [2.866, 5.131, 19.077], [2.837, 8.284, 22.808], [2.291, 0.76, 14.771], [4.488, 0.523, 18.628], [3.627, 8.638, 14.996], [6.338, 5.844, 22.756], [9.708, 7.119, 18.112], [6.337, 8.286, 22.814], [2.855, 8.695, 16.84], [6.343, 9.72, 21.286], [8.095, 0.629, 20.801], [1.198, 0.653, 18.641], [8.128, 6.025, 18.699], [6.336, 4.471, 21.282], [8.354, 2.428, 17.964], [9.835, 3.038, 22.81], [2.837, 0.595, 22.75], [8.089, 7.134, 22.384], [2.836, 3.036, 22.808], [8.919, 0.425, 14.669], [1.501, 7.157, 16.978], [1.09, 8.604, 20.986], [9.834, 5.846, 22.752], [2.84, 9.72, 21.283], [3.01, 3.286, 16.01], [9.888, 4.799, 13.537], [0.395, 8.954, 14.867], [2.871, 1.806, 18.433], [6.248, 6.492, 15.152], [10.12, 0.612, 11.351], [7.52, 2.202, 14.152], [4.375, 9.055, 12.501], [0.355, 1.743, 17.012]]}, "structure_after_r2SCAN": {"cell_angstrom": [10.5, 10.5, 28.0], "elements": "O O Si O O O O Si Si O O Si O O O Si O O Si Si Si O O Si O O O Si O O Si Si O O O O O Si Si O O O Si Si O O Si O O Si O O O O O O O O O Si O Si Si O O O O Si Si O O Si O Hf O Hf O Hf Hf O O Hf Hf O O O O Hf O O O O O O O Hf O Hf O Hf O Hf O O Hf O O Hf O O O Hf O Hf O O O O O Hf O O O Hf O O O O Hf Hf O Hf Hf Hf O O O Hf O O O O O Hf Ra Dy O O Ra O Dy O O", "tags": "011101000101001110010010000011001100010010101110111010100001101011110111112211121121222211222112111112122111222222221111121112121221121222211222111111111", "positions_angstrom": [[2.293, 9.936, 7.162], [7.789, 0.7, 10.077], [7.314, 10.206, 15.113], [2.673, 6.986, 12.725], [10.026, 10.475, 7.368], [9.714, 8.512, 11.295], [7.614, 9.796, 6.059], [3.198, 8.731, 6.568], [0.568, 2.601, 8.635], [3.94, 1.824, 13.034], [9.346, 1.275, 5.271], [4.859, 8.874, 10.846], [1.461, 1.271, 8.643], [9.196, 4.045, 5.402], [7.345, 4.63, 13.124], [6.756, 6.517, 9.653], [7.421, 10.643, 16.65], [6.15, 9.936, 8.214], [1.002, 10.329, 8.062], [7.154, 4.066, 11.642], [3.392, 6.002, 7.444], [3.493, 7.612, 7.721], [9.182, 5.893, 11.653], [0.441, 7.893, 5.768], [5.853, 1.203, 6.253], [0.282, 7.858, 7.409], [1.754, 5.787, 7.511], [6.083, 5.442, 6.71], [8.225, 7.166, 9.585], [5.354, 10.381, 10.498], [0.398, 6.431, 8.22], [9.341, 2.633, 6.191], [6.75, 5.082, 10.458], [3.677, 3.058, 10.571], [2.081, 8.043, 5.496], [0.166, 2.857, 7.093], [4.703, 9.292, 6.086], [2.957, 4.222, 9.699], [6.062, 10.117, 6.598], [10.09, 9.16, 5.186], [3.921, 4.522, 12.779], [6.029, 2.026, 8.713], [2.571, 5.401, 12.342], [9.2, 10.286, 5.962], [0.763, 9.556, 9.485], [1.488, 3.76, 9.227], [2.832, 8.428, 12.023], [9.614, 5.577, 7.624], [2.673, 5.439, 10.717], [4.289, 3.046, 12.093], [9.719, 2.468, 9.487], [6.267, 6.156, 8.153], [5.904, 10.733, 14.45], [4.55, 5.86, 6.243], [3.351, 8.391, 10.439], [10.116, 6.56, 5.256], [7.469, 5.895, 5.936], [5.995, 3.833, 6.714], [8.076, 2.392, 7.171], [6.331, 0.554, 9.391], [7.667, 8.634, 15.067], [9.087, 5.544, 6.047], [8.982, 1.643, 10.641], [3.85, 4.76, 8.414], [1.562, 9.43, 12.034], [1.339, 4.729, 13.079], [5.855, 7.648, 10.451], [0.286, 9.69, 11.029], [6.465, 2.39, 7.196], [8.37, 2.872, 11.572], [0.317, 6.659, 9.778], [9.467, 7.049, 10.638], [5.694, 3.202, 15.384], [7.355, 0.928, 18.432], [4.029, 1.067, 20.552], [7.521, 2.329, 22.131], [9.234, 10.732, 18.916], [9.58, 7.991, 15.803], [0.5, 6.191, 18.259], [5.767, 3.48, 22.56], [5.875, 5.052, 18.963], [3.76, 10.781, 14.451], [9.267, 4.915, 21.029], [9.315, 5.046, 18.845], [4.028, 6.317, 20.546], [9.274, 1.039, 22.505], [0.518, 1.073, 20.548], [4.023, 7.577, 22.128], [0.613, 10.241, 16.855], [3.464, 8.015, 17.704], [9.277, 8.73, 22.558], [7.524, 9.045, 20.745], [4.026, 9.044, 20.74], [3.679, 0.362, 16.442], [5.714, 10.326, 18.957], [4.022, 2.329, 22.131], [5.372, 2.229, 18.192], [4.231, 6.377, 18.382], [9.325, 6.382, 14.862], [5.981, 3.826, 17.237], [5.922, 2.982, 11.882], [0.519, 2.33, 22.13], [7.525, 5.181, 16.759], [0.518, 3.797, 20.738], [0.52, 7.58, 22.125], [2.227, 10.173, 18.856], [8.992, 3.319, 14.867], [9.219, 3.848, 16.8], [5.778, 1.039, 22.503], [4.021, 3.791, 20.736], [2.27, 6.287, 22.49], [9.274, 10.167, 21.032], [7.517, 6.323, 20.548], [2.27, 4.91, 21.026], [7.518, 3.796, 20.74], [0.512, 6.32, 20.545], [4.424, 5.169, 16.788], [0.423, 4.872, 16.794], [6.007, 7.342, 17.776], [-0.02, 0.707, 15.171], [2.308, 5.501, 18.829], [2.271, 8.727, 22.556], [1.784, 1.132, 14.555], [3.931, 0.896, 18.423], [3.056, 8.977, 14.753], [5.772, 6.288, 22.504], [9.142, 7.487, 17.785], [5.771, 8.729, 22.562], [2.292, 9.04, 16.614], [5.777, 10.163, 21.034], [7.529, 1.072, 20.549], [0.657, 1.026, 18.42], [7.564, 6.431, 18.425], [5.77, 4.914, 21.03], [7.796, 2.788, 17.769], [9.269, 3.481, 22.558], [2.271, 1.038, 22.498], [7.523, 7.577, 22.132], [2.27, 3.479, 22.556], [8.444, 0.674, 14.37], [0.957, 7.522, 16.732], [0.523, 9.047, 20.734], [9.268, 6.289, 22.5], [2.274, 10.163, 21.031], [2.499, 3.559, 15.845], [9.685, 4.913, 13.467], [-0.056, 9.326, 14.643], [2.338, 2.171, 18.23], [5.948, 6.586, 14.864], [10.066, 0.644, 11.352], [7.071, 2.446, 14.046], [4.355, 9.03, 12.458], [-0.141, 2.115, 16.836]]}, "notes_on_the_results": {"known_limit": "Where our DFT code holds a lanthanide's 4f shell in the core, it uses pslibrary's PAW files with an added f projector. That projector was set by agreement with VASP, so a repeat in VASP isn't wholly independent. "}, "run_times": ["melt and quench of 2 cells with the learned potential PET-MAD, 64 runs (153 atoms): 2,595 to 5,361 s each on 4 vCPUs (AMD EPYC, Intel Xeon).", "r²SCAN relaxation in our DFT code, 128 runs (153 atoms): 208 to 2,687 s each on 16 vCPUs (AMD EPYC, Intel Xeon).", "HSE06 single point in our DFT code, 4 runs (153 atoms): 413 to 945 s each on 16 vCPUs (AMD EPYC, Intel Xeon)."]}